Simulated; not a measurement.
{"material": "amorphous Si₁O₁.₂₂N₀.₅₂ on monolayer MoSe₂", "family": "amorphous insulators on monolayer channels", "design": {"channel": "MoSe2", "host": "Si", "guest": "Si", "share": 0.4, "nitrogen": 0.3}, "what": "one periodic stack of amorphous Si₁O₁.₂₂N₀.₅₂ and monolayer MoSe₂, with two interfaces", "formula": "Mo12H8N28O66Se24Si52", "method": "A stack is periodic, with one perfect trigonal prismatic sheet of 12 formula units between the two faces of a film of the insulator. The film was melted and quenched alone by the learned potential PET-MAD, with every mass set to 25 u, and four hydrogens on each face, which extra anions balance (two H₂O in an oxide). Restraints kept it within 21 Å, the anions apart, and each hydrogen on an anion near its face. That potential, with D3's dispersion, laid the sheet on the film and set the stack's height. Then r²SCAN+rVV10 relaxed its atoms for up to about eight steps at Γ, and r²SCAN at one other k-point lined up the sheet and the film's middle by the potentials at their atoms. The insulator's edges are medians over 6 cells of the glass alone, which PET-MAD quenched and r²SCAN relaxed. They are from PBE0 with 1/ε∞ of exact exchange, in one snapshot of PET-MAD's zero-point and 300 K vibrations. The sheet is cut from the 2H crystal, as r²SCAN+rVV10 relaxes that. Its edges are the free sheet's in HSE06, each moved as spin–orbit coupling moves r²SCAN's. The code is our DFT code, but for the crystal, the spin–orbit shifts and the glass's ε∞, which are VASP's.", "check_against_measurements": {"summary": "This method failed its check, against 20 barriers for holes by photoemission on MoS₂ and WS₂ of one or more layers. A change of insulator was 1.31 eV off (root mean square), where 0.5 was allowed and predicting no change gives 1.28. The values were 1.0 eV off, and the worst, one each of TiO₂ and ZnO, 2.5 eV. Three changes of channel on silica were 0.95 eV off, against 0.57. Six conduction edges by internal photoemission were from 0.4 eV too low to 1.4 eV too high. These figures are from before hydrogen was tethered to the anions in the melt. The channel's gap, which the barrier for electrons subtracts, is unchecked, as are the density, the permittivity and the bonds.", "properties": {}}, "caveats": ["The barriers rest on the dipoles of the film's faces, which the potential and the assumed amount of hydrogen set, and the standard errors leave that out. The potential feels no long-range field, and nothing keeps a film unpolarised. So a stack's barriers are for the film's middle, between faces whose own can differ by 2 eV. An insulator that is grown on a sheet may meet it quite differently, and its screening of the sheet's gap isn't included.", "A stack has a gap if r²SCAN gives it over 0.3 eV at its one k-point. The others are averaged in, and the mean is unsound if they are the majority.", "By our own rule, a cell is partly crystallised if its cations' strongest Bragg peak is over half a perfect crystal's. Glassy ones have 0.15 to 0.4 of it, and some lie between.", "The hybrid's gaps of these glasses can miss those of real films by about 2 eV either way. Silica's is 9.9 eV against a measured 8.9 (Afanas'ev and Stesmans, 2000).", "The quick quench leaves defects in some films, such as molecules of water, or silicon with under four anions."], "this_stack": {"electron_barrier_ev": 2.315, "hole_barrier_ev": 2.461, "r2scan_gap_at_one_k_point_ev": 1.053}, "mean_of_all_stacks": {"electron_barrier_ev": 2.348, "hole_barrier_ev": 2.429, "percent_with_a_gap": 68.75}, "partly_crystallised": false, "strongest_bragg_peak_of_the_cations": 0.217, "closest_pair_across_without_hydrogen": {"atoms": "Se–O", "angstrom": 2.95}, "hydrogens_on_no_anion": 0, "oxygens_with_two_or_more_hydrogens": 0, "silicons_with_under_four_anions": 2, "quench_ps": 13.8, "structure_from_learned_potential": {"lattice_angstrom": [[11.46, 0.0, 0.0], [-5.73, 9.924, 0.0], [0.0, 0.0, 28.625]], "sites_fractional": [["Mo", 0.1824, 0.6839, 0.0591], ["Se", 0.8509, 0.3516, 0.0006], ["Se", 0.8482, 0.3507, 0.1166], ["Mo", 0.3501, 0.0182, 0.0588], ["Se", 0.0168, 0.685, 0.0012], ["Se", 0.0153, 0.6832, 0.1168], ["Mo", 0.1827, 0.1844, 0.0592], ["Se", 0.8504, 0.8516, 0.0015], ["Se", 0.8489, 0.8505, 0.1173], ["Mo", 0.3492, 0.5175, 0.0588], ["Se", 0.0152, 0.1843, 0.0021], ["Se", 0.0163, 0.1844, 0.1173], ["Mo", 0.5169, 0.8511, 0.0589], ["Se", 0.1823, 0.5173, 0.0013], ["Se", 0.1833, 0.5181, 0.117], ["Mo", 0.5169, 0.3523, 0.0578], ["Se", 0.1825, 0.0171, 0.0017], ["Se", 0.1839, 0.0183, 0.1169], ["Mo", 0.6834, 0.6847, 0.0587], ["Se", 0.3478, 0.3506, 0.0007], ["Se", 0.3507, 0.3514, 0.1162], ["Mo", 0.8491, 0.0173, 0.0595], ["Se", 0.5159, 0.6839, 0.001], ["Se", 0.5163, 0.6844, 0.1165], ["Mo", 0.6843, 0.1849, 0.0581], ["Se", 0.3495, 0.8512, 0.0013], ["Se", 0.3502, 0.8519, 0.1167], ["Mo", 0.8495, 0.5175, 0.0585], ["Se", 0.5162, 0.1842, 0.0002], ["Se", 0.5185, 0.1865, 0.1144], ["Mo", 0.016, 0.8506, 0.0594], ["Se", 0.6838, 0.5191, 0.0004], ["Se", 0.6828, 0.5177, 0.1158], ["Mo", 0.0157, 0.3513, 0.0594], ["Se", 0.6837, 0.0168, 0.0008], ["Se", 0.6823, 0.0183, 0.1168], ["O", 0.5357, 0.3702, 0.6537], ["Si", 0.7445, 0.171, 0.3739], ["Si", 0.4713, 0.1293, 0.4179], ["Si", 0.5392, 0.5555, 0.3442], ["O", 0.2718, 0.6322, 0.2795], ["O", 0.479, 0.1701, 0.2818], ["N", 0.054, 0.54, 0.4353], ["O", 0.9626, 0.8528, 0.6253], ["Si", 0.8831, 0.4523, 0.6544], ["O", 0.0403, 0.8245, 0.7901], ["O", 0.8861, 0.1755, 0.2451], ["N", 0.1945, 0.1205, 0.7577], ["Si", 0.6009, 0.8659, 0.7869], ["O", 0.1748, 0.5122, 0.3604], ["O", 0.566, 0.0904, 0.7606], ["Si", 0.9288, 0.6049, 0.5551], ["Si", 0.7856, 0.4669, 0.4002], ["Si", 0.2183, 0.845, 0.4244], ["Si", 0.4472, 0.9321, 0.7649], ["N", 0.9404, 0.394, 0.7035], ["N", 0.0449, 0.2108, 0.7359], ["Si", 0.4504, 0.3928, 0.427], ["N", 0.4958, 0.4352, 0.4856], ["O", 0.0009, 0.7626, 0.5475], ["O", 0.5847, 0.5314, 0.7258], ["O", 0.8643, 0.6672, 0.2864], ["Si", 0.7892, 0.2379, 0.2651], ["O", 0.5362, 0.8757, 0.736], ["N", 0.3026, 0.2429, 0.2469], ["O", 0.8866, 0.9003, 0.5458], ["O", 0.8677, 0.6374, 0.4026], ["N", 0.856, 0.3068, 0.4891], ["O", 0.8795, 0.3635, 0.6099], ["Si", 0.9112, 0.7848, 0.7564], ["N", 0.3998, 0.2219, 0.5479], ["O", 0.2336, 0.3868, 0.2997], ["Si", 0.7474, 0.3581, 0.5043], ["O", 0.4933, 0.1171, 0.4729], ["O", 0.0032, 0.6002, 0.7607], ["Si", 0.8541, 0.5254, 0.3072], ["Si", 0.8328, 0.7885, 0.3097], ["O", 0.9993, 0.1253, 0.3177], ["O", 0.6101, 0.7324, 0.7855], ["N", 0.2865, 0.9136, 0.7592], ["Si", 0.3435, 0.4543, 0.8139], ["Si", 0.8882, 0.7123, 0.6514], ["N", 0.727, 0.3615, 0.7773], ["Si", 0.0962, 0.2043, 0.865], ["O", 0.9955, 0.5744, 0.3354], ["Si", 0.31, 0.0817, 0.584], ["N", 0.0415, 0.2922, 0.4533], ["Si", 0.1882, 0.4313, 0.5487], ["N", 0.9458, 0.2051, 0.8741], ["Si", 0.0273, 0.0689, 0.7688], ["Si", 0.335, 0.7217, 0.8414], ["N", 0.8552, 0.8644, 0.4362], ["O", 0.1525, 0.1563, 0.9086], ["O", 0.8136, 0.9093, 0.2826], ["O", 0.2355, 0.333, 0.8463], ["O", 0.4503, 0.2577, 0.4102], ["O", 0.2998, 0.3677, 0.4124], ["Si", 0.888, 0.0309, 0.4266], ["N", 0.3257, 0.0949, 0.6406], ["O", 0.3916, 0.0097, 0.5587], ["O", 0.3335, 0.9903, 0.4084], ["N", 0.9643, 0.882, 0.3499], ["Si", 0.9301, 0.2071, 0.5], ["O", 0.441, 0.199, 0.7241], ["O", 0.4327, 0.6095, 0.3389], ["Si", 0.8517, 0.0471, 0.8487], ["N", 0.7919, 0.0707, 0.3974], ["O", 0.4617, 0.406, 0.3191], ["Si", 0.2804, 0.5348, 0.3197], ["O", 0.9098, 0.9246, 0.7485], ["O", 0.7253, 0.6358, 0.6475], ["O", 0.5511, 0.3577, 0.2098], ["O", 0.313, 0.406, 0.5547], ["O", 0.2348, 0.7723, 0.4723], ["O", 0.5034, 0.4909, 0.8138], ["Si", 0.4853, 0.1442, 0.5274], ["N", 0.0036, 0.0722, 0.8259], ["N", 0.0277, 0.2774, 0.5491], ["O", 0.153, 0.017, 0.5664], ["Si", 0.5744, 0.2323, 0.7723], ["N", 0.7705, 0.5034, 0.5368], ["O", 0.7307, 0.4551, 0.3456], ["O", 0.4084, 0.0834, 0.2058], ["Si", 0.1305, 0.7541, 0.7807], ["N", 0.7839, 0.4758, 0.6921], ["N", 0.1787, 0.771, 0.2337], ["Si", 0.6731, 0.5356, 0.4935], ["Si", 0.0998, 0.5915, 0.3771], ["O", 0.9856, 0.2325, 0.6463], ["O", 0.786, 0.938, 0.8911], ["Si", 0.8596, 0.459, 0.7441], ["N", 0.8548, 0.0385, 0.4868], ["O", 0.7411, 0.9952, 0.8059], ["O", 0.9398, 0.7461, 0.7046], ["O", 0.3352, 0.7173, 0.8977], ["Si", 0.3609, 0.3247, 0.5198], ["O", 0.0816, 0.8502, 0.4313], ["N", 0.7623, 0.146, 0.3151], ["Si", 0.433, 0.2207, 0.2343], ["O", 0.2242, 0.5427, 0.5077], ["Si", 0.0008, 0.3273, 0.6009], ["O", 0.5582, 0.5255, 0.3985], ["N", 0.7155, 0.4357, 0.4554], ["O", 0.8362, 0.4022, 0.2711], ["Si", 0.2212, 0.2697, 0.732], ["Si", 0.6179, 0.5978, 0.7776], ["O", 0.6594, 0.166, 0.2301], ["O", 0.6437, 0.2384, 0.5393], ["N", 0.8421, 0.3451, 0.3934], ["O", 0.3359, 0.5867, 0.8256], ["O", 0.7167, 0.6946, 0.4995], ["O", 0.206, 0.7508, 0.3801], ["N", 0.4578, 0.9083, 0.2618], ["O", 0.148, 0.4673, 0.601], ["O", 0.194, 0.7099, 0.8221], ["N", 0.0608, 0.1056, 0.4084], ["Si", 0.1417, 0.6137, 0.4859], ["Si", 0.3964, 0.233, 0.6694], ["Si", 0.3112, 0.778, 0.2603], ["Si", 0.8193, 0.8665, 0.4938], ["O", 0.2949, 0.2936, 0.683], ["O", 0.7816, 0.6612, 0.7819], ["Si", 0.0061, 0.8927, 0.571], ["O", 0.9345, 0.6037, 0.6215], ["N", 0.4655, 0.8608, 0.8167], ["O", 0.59, 0.139, 0.3857], ["O", 0.2277, 0.1586, 0.3356], ["Si", 0.1611, 0.252, 0.4376], ["O", 0.0356, 0.5725, 0.5306], ["Si", 0.9499, 0.3677, 0.4382], ["Si", 0.5026, 0.0643, 0.2476], ["Si", 0.3202, 0.0845, 0.763], ["O", 0.2958, 0.4096, 0.7603], ["Si", 0.0686, 0.0646, 0.3518], ["Si", 0.984, 0.2765, 0.6989], ["O", 0.4341, 0.1741, 0.8048], ["Si", 0.9388, 0.8018, 0.405], ["Si", 0.3056, 0.295, 0.3031], ["O", 0.6821, 0.6826, 0.329], ["Si", 0.8581, 0.0743, 0.2915], ["O", 0.2288, 0.2349, 0.486], ["Si", 0.6486, 0.4999, 0.6802], ["H", 0.2755, 0.2907, 0.2233], ["H", 0.0828, 0.6957, 0.2369], ["H", 0.6289, 0.3518, 0.2006], ["H", 0.1884, 0.8563, 0.2196], ["H", 0.9206, 0.2419, 0.902], ["H", 0.0866, 0.0778, 0.9252], ["H", 0.7193, 0.846, 0.8848], ["H", 0.349, 0.794, 0.9159]]}, "structure_after_r2scan": {"lattice_angstrom": [[11.46, 0.0, 0.0], [-5.73, 9.924, 0.0], [0.0, 0.0, 28.625]], "sites_fractional": [["Mo", 0.2191, 0.7162, 0.0608], ["Se", 0.887, 0.3835, 0.0025], ["Se", 0.8843, 0.3828, 0.119], ["Mo", 0.3864, 0.0501, 0.0604], ["Se", 0.0528, 0.7167, 0.0027], ["Se", 0.0518, 0.7157, 0.1188], ["Mo", 0.2187, 0.2164, 0.0606], ["Se", 0.887, 0.8842, 0.0027], ["Se", 0.8854, 0.8827, 0.119], ["Mo", 0.3855, 0.5497, 0.0606], ["Se", 0.0515, 0.2178, 0.0036], ["Se", 0.0524, 0.2162, 0.1193], ["Mo", 0.5528, 0.8832, 0.0604], ["Se", 0.2181, 0.5489, 0.003], ["Se", 0.22, 0.5506, 0.1193], ["Mo", 0.5527, 0.3836, 0.0598], ["Se", 0.2191, 0.0494, 0.003], ["Se", 0.2197, 0.0499, 0.1187], ["Mo", 0.7194, 0.7167, 0.0604], ["Se", 0.3845, 0.3828, 0.0022], ["Se", 0.3864, 0.383, 0.1184], ["Mo", 0.8854, 0.0497, 0.061], ["Se", 0.5522, 0.7161, 0.0024], ["Se", 0.5528, 0.7167, 0.1186], ["Mo", 0.7198, 0.2163, 0.06], ["Se", 0.3856, 0.8828, 0.0027], ["Se", 0.3865, 0.8839, 0.1187], ["Mo", 0.8855, 0.5497, 0.0604], ["Se", 0.5529, 0.2164, 0.0019], ["Se", 0.5543, 0.2177, 0.1172], ["Mo", 0.0525, 0.8829, 0.0609], ["Se", 0.7197, 0.5506, 0.0021], ["Se", 0.7187, 0.5496, 0.1183], ["Mo", 0.0524, 0.3838, 0.0615], ["Se", 0.7198, 0.0494, 0.0023], ["Se", 0.7185, 0.0498, 0.1189], ["O", 0.525, 0.3614, 0.6521], ["Si", 0.7364, 0.1617, 0.3727], ["Si", 0.4639, 0.1225, 0.4169], ["Si", 0.5312, 0.5491, 0.3432], ["O", 0.2661, 0.6317, 0.2793], ["O", 0.4778, 0.1652, 0.2811], ["N", 0.0464, 0.5317, 0.4344], ["O", 0.955, 0.8448, 0.6253], ["Si", 0.8735, 0.444, 0.6533], ["O", 0.0293, 0.8137, 0.7895], ["O", 0.8818, 0.1703, 0.2445], ["N", 0.1832, 0.1092, 0.7568], ["Si", 0.5886, 0.8533, 0.7856], ["O", 0.1665, 0.5047, 0.359], ["O", 0.555, 0.0816, 0.7618], ["Si", 0.921, 0.597, 0.5528], ["Si", 0.7786, 0.4592, 0.3989], ["Si", 0.2104, 0.8371, 0.4238], ["Si", 0.4372, 0.9233, 0.7647], ["N", 0.9305, 0.3857, 0.7027], ["N", 0.0343, 0.1991, 0.7349], ["Si", 0.4415, 0.3853, 0.4257], ["N", 0.4871, 0.4278, 0.4845], ["O", 0.9948, 0.7552, 0.5478], ["O", 0.5748, 0.5193, 0.7249], ["O", 0.857, 0.6609, 0.2853], ["Si", 0.7847, 0.2328, 0.2636], ["O", 0.5272, 0.8698, 0.7351], ["N", 0.2969, 0.2354, 0.2462], ["O", 0.8756, 0.8888, 0.5461], ["O", 0.8594, 0.6297, 0.4019], ["N", 0.8464, 0.297, 0.488], ["O", 0.8705, 0.3548, 0.6092], ["Si", 0.8995, 0.7736, 0.7562], ["N", 0.3913, 0.2154, 0.5475], ["O", 0.2274, 0.3836, 0.2971], ["Si", 0.7389, 0.3495, 0.503], ["O", 0.4872, 0.113, 0.4722], ["O", 0.9927, 0.5905, 0.7597], ["Si", 0.8465, 0.5186, 0.3061], ["Si", 0.8255, 0.7824, 0.3088], ["O", 0.9921, 0.1193, 0.317], ["O", 0.5955, 0.719, 0.7826], ["N", 0.2762, 0.9037, 0.7589], ["Si", 0.3316, 0.4428, 0.814], ["Si", 0.8797, 0.7033, 0.6507], ["N", 0.7141, 0.3538, 0.7763], ["Si", 0.0841, 0.1907, 0.8647], ["O", 0.9879, 0.5685, 0.3346], ["Si", 0.3011, 0.0747, 0.583], ["N", 0.0342, 0.2854, 0.453], ["Si", 0.1802, 0.4237, 0.5481], ["N", 0.9335, 0.1911, 0.8733], ["Si", 0.016, 0.057, 0.7678], ["Si", 0.3231, 0.7109, 0.8414], ["N", 0.848, 0.8561, 0.4356], ["O", 0.1408, 0.1421, 0.9078], ["O", 0.8066, 0.9034, 0.282], ["O", 0.2237, 0.3197, 0.846], ["O", 0.442, 0.2502, 0.4093], ["O", 0.291, 0.3601, 0.4116], ["Si", 0.8779, 0.0219, 0.4255], ["N", 0.3168, 0.0864, 0.6399], ["O", 0.3839, 0.0039, 0.5581], ["O", 0.3258, 0.983, 0.4083], ["N", 0.957, 0.8753, 0.3491], ["Si", 0.9221, 0.1985, 0.499], ["O", 0.431, 0.1896, 0.7232], ["O", 0.4247, 0.603, 0.3383], ["Si", 0.8401, 0.0328, 0.8482], ["N", 0.7832, 0.0613, 0.3959], ["O", 0.4537, 0.3995, 0.3182], ["Si", 0.2731, 0.5305, 0.3182], ["O", 0.8979, 0.9132, 0.7476], ["O", 0.7165, 0.6267, 0.6464], ["O", 0.5505, 0.3626, 0.2132], ["O", 0.305, 0.3987, 0.5547], ["O", 0.2278, 0.7648, 0.4717], ["O", 0.4918, 0.4797, 0.8131], ["Si", 0.4775, 0.1385, 0.5266], ["N", 0.9921, 0.0598, 0.8249], ["N", 0.0195, 0.2701, 0.5485], ["O", 0.1435, 0.0093, 0.566], ["Si", 0.562, 0.2238, 0.7716], ["N", 0.7629, 0.496, 0.5356], ["O", 0.7234, 0.4487, 0.3445], ["O", 0.4098, 0.0865, 0.204], ["Si", 0.1194, 0.7434, 0.7799], ["N", 0.7719, 0.4642, 0.6908], ["N", 0.1719, 0.7843, 0.2442], ["Si", 0.6643, 0.5273, 0.4921], ["Si", 0.0918, 0.584, 0.3762], ["O", 0.9786, 0.2264, 0.6458], ["O", 0.7751, 0.926, 0.8909], ["Si", 0.8478, 0.4489, 0.743], ["N", 0.8487, 0.0299, 0.4864], ["O", 0.7292, 0.9803, 0.8053], ["O", 0.9272, 0.734, 0.7045], ["O", 0.324, 0.7109, 0.8976], ["Si", 0.3526, 0.3184, 0.519], ["O", 0.0732, 0.8411, 0.4309], ["N", 0.7548, 0.1408, 0.3137], ["Si", 0.4321, 0.2198, 0.2347], ["O", 0.2176, 0.5358, 0.5073], ["Si", 0.993, 0.3204, 0.6], ["O", 0.5499, 0.5183, 0.3974], ["N", 0.7077, 0.4281, 0.4544], ["O", 0.8306, 0.3971, 0.2696], ["Si", 0.2105, 0.2591, 0.7315], ["Si", 0.6061, 0.5854, 0.7766], ["O", 0.6576, 0.164, 0.2276], ["O", 0.6353, 0.2326, 0.5392], ["N", 0.8342, 0.3371, 0.3923], ["O", 0.3241, 0.5748, 0.8266], ["O", 0.7089, 0.6864, 0.4988], ["O", 0.1988, 0.7434, 0.3795], ["N", 0.4579, 0.9059, 0.2593], ["O", 0.1401, 0.46, 0.6006], ["O", 0.1827, 0.6988, 0.8213], ["N", 0.0524, 0.0979, 0.4079], ["Si", 0.135, 0.6057, 0.4847], ["Si", 0.3869, 0.2249, 0.6683], ["Si", 0.3079, 0.781, 0.2627], ["Si", 0.8125, 0.8587, 0.4931], ["O", 0.2857, 0.2851, 0.6827], ["O", 0.7699, 0.6509, 0.7819], ["Si", 0.997, 0.8844, 0.5708], ["O", 0.9274, 0.5955, 0.622], ["N", 0.453, 0.847, 0.8153], ["O", 0.5822, 0.1313, 0.385], ["O", 0.2202, 0.1545, 0.3349], ["Si", 0.1524, 0.2439, 0.4368], ["O", 0.0283, 0.5647, 0.5295], ["Si", 0.9413, 0.3588, 0.437], ["Si", 0.5013, 0.062, 0.2453], ["Si", 0.3096, 0.0747, 0.7622], ["O", 0.2832, 0.3982, 0.7604], ["Si", 0.0609, 0.0583, 0.3511], ["Si", 0.974, 0.2677, 0.6985], ["O", 0.4215, 0.1654, 0.804], ["Si", 0.9312, 0.7942, 0.4039], ["Si", 0.2974, 0.2899, 0.3019], ["O", 0.6747, 0.6756, 0.328], ["Si", 0.8505, 0.0685, 0.2911], ["O", 0.2204, 0.228, 0.4856], ["Si", 0.639, 0.4905, 0.6788], ["H", 0.2688, 0.2809, 0.2219], ["H", 0.0757, 0.713, 0.2504], ["H", 0.6353, 0.3654, 0.2088], ["H", 0.1822, 0.8699, 0.2302], ["H", 0.9073, 0.2286, 0.9008], ["H", 0.076, 0.066, 0.9258], ["H", 0.7073, 0.8334, 0.8866], ["H", 0.3437, 0.7893, 0.9158]]}, "definitions": "The barrier for holes is the channel's valence edge less the insulator's, and that for electrons is the insulator's conduction edge less the channel's. By our own rule, the glass's valence edge passes over one filled level for every 20 anions, which in oxides usually puts it 0.2 to 0.7 eV under the highest, and with nitrogen can put it further. Its conduction edge passes over up to as many empty levels that are spread over fewer than ten atoms.", "run_times": ["r²SCAN and HSE06 on the channel in our DFT code, 2 runs (3 to 12 atoms): 10 to 58 s each on 16 vCPUs (AMD EPYC).", "melt, quench and vibrations of the glass with PET-MAD, 6 runs (118 atoms): 2,823 to 2,901 s each on 4 vCPUs (AMD EPYC).", "r²SCAN relaxation of the glass in our DFT code, 6 runs (118 atoms): 81 to 374 s each on 16 vCPUs (AMD EPYC, Intel Xeon).", "levels of the glass in our DFT code, once with HSE06 and twice with dielectric-dependent PBE0, 6 runs (118 atoms): 159 to 203 s each on 16 vCPUs (AMD EPYC).", "melt and quench of the film with PET-MAD, 16 runs (154 atoms): 1,053 to 3,859 s each on 4 vCPUs (AMD EPYC, Intel Xeon).", "relaxation of the sheet on the film with PET-MAD and D3, 16 runs (190 atoms): 431 to 784 s each on 4 vCPUs (AMD EPYC, Intel Xeon).", "r²SCAN+rVV10 relaxation of the stack in our DFT code, 16 runs (190 atoms): 70 to 214 s each on 16 vCPUs (AMD EPYC, Intel Xeon)."]}